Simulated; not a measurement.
{"series": "Loss of NH2 from Ti(NH2)Z3 as a radical, in the gas", "what_changes": "the ligand Z, which stays", "about": "These values are gathered from the members' own records, and the series may have further members that aren't given here. A pair of members is compared in the methods that have both. The methods disagree on it if two put it in opposite orders, each by more than any stated margin, and it's otherwise too close to tell if one is within that margin. Signs are counted likewise. A percentage is null where the mean size is within the margin. Agreement between methods doesn't show that they're right.", "quantities": [{"quantity": "the reaction's enthalpy at 298 K, in kJ/mol", "methods_and_checks": ["Single points, in Gaussian bases, on PBE0-D3(BJ) structures, with shared vibrational and spin–orbit terms. CCSD(T) is in a triple-zeta basis, with MP2's correction to quadruple zeta. A member may never have been made. The check that follows covers only the members that are marked as within it. On 30 measured transition metals' bond enthalpies (nearly all to F, Cl or methyl, and none of them to Zr or Hf), ωB97M-V is off by a mean of 18 kJ/mol (4.8%), and passes the marks that were set beforehand."], "members": [{"member": "TiCl3(NH2) (Z = Cl)", "ωB97M-V": 312.5, "PBE0-D3(BJ)": 320.0, "r²SCAN-D4": 341.3, "ωB97M(2)": 335.9, "CCSD(T)": 336.1}, {"member": "Ti(NH2)4 (Z = NH2, amido)", "ωB97M-V": 345.2, "PBE0-D3(BJ)": 344.7, "r²SCAN-D4": 357.3, "ωB97M(2)": 360.5, "CCSD(T)": 364.4}, {"member": "Ti(NH2)(NMe2)3 (Z = NMe2, dimethylamido)", "ωB97M-V": 365.7, "PBE0-D3(BJ)": 363.9, "r²SCAN-D4": 374.7, "ωB97M(2)": 385.5, "CCSD(T)": 388.2}, {"member": "Ti(NH2)(OMe)3 (Z = OMe, methoxo)", "ωB97M-V": 325.4, "PBE0-D3(BJ)": 327.1, "r²SCAN-D4": 343.1, "ωB97M(2)": 338.6, "CCSD(T)": 338.9}], "agreement": {"margin": 4.0, "all methods": {"on_each_member's_sign": {"agree": 4, "disagree": 0}, "on_each_pair's_order": {"agree": 5, "disagree": 0, "too_close_to_tell": 1}}, "PBE0-D3(BJ) against ωB97M-V": {"on_each_member's_sign": {"agree": 4, "disagree": 0}, "on_each_pair's_order": {"agree": 6, "disagree": 0}, "mean_difference": 1.73, "mean_absolute_difference_as_percent_of_the_mean_size": 0.9, "mean_absolute_difference_in_changes_between_members_as_percent_of_their_mean_size": 16.8}, "r²SCAN-D4 against ωB97M-V": {"on_each_member's_sign": {"agree": 4, "disagree": 0}, "on_each_pair's_order": {"agree": 5, "disagree": 0, "too_close_to_tell": 1}, "mean_difference": 16.9, "mean_absolute_difference_as_percent_of_the_mean_size": 5.0, "mean_absolute_difference_in_changes_between_members_as_percent_of_their_mean_size": 36.2}, "ωB97M(2) against ωB97M-V": {"on_each_member's_sign": {"agree": 4, "disagree": 0}, "on_each_pair's_order": {"agree": 5, "disagree": 0, "too_close_to_tell": 1}, "mean_difference": 17.9, "mean_absolute_difference_as_percent_of_the_mean_size": 5.3, "mean_absolute_difference_in_changes_between_members_as_percent_of_their_mean_size": 19.6}, "CCSD(T) against ωB97M-V": {"on_each_member's_sign": {"agree": 4, "disagree": 0}, "on_each_pair's_order": {"agree": 5, "disagree": 0, "too_close_to_tell": 1}, "mean_difference": 19.7, "mean_absolute_difference_as_percent_of_the_mean_size": 5.8, "mean_absolute_difference_in_changes_between_members_as_percent_of_their_mean_size": 18.7}}}, {"quantity": "the length of the bond that breaks, in Å", "methods_and_checks": ["Relaxed in PBE0-D3(BJ), in the DFT code. On 33 measured gas-phase bond lengths, PBE0-D3(BJ) is off by a mean of 0.009 Å (0.5%), and passes the marks that were set beforehand."], "members": [{"member": "TiCl3(NH2) (Z = Cl)", "PBE0-D3(BJ)": 1.839}, {"member": "Ti(NH2)4 (Z = NH2, amido)", "PBE0-D3(BJ)": 1.893}, {"member": "Ti(NH2)(NMe2)3 (Z = NMe2, dimethylamido)", "PBE0-D3(BJ)": 1.921}, {"member": "Ti(NH2)(OMe)3 (Z = OMe, methoxo)", "PBE0-D3(BJ)": 1.893}]}]}